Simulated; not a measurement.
{"formula": "NbCo2Ir", "space_group": "P4/mmm", "property": "magnetic ground state among collinear orders", "method": {"name": "r²SCAN", "program": "dft", "known_error": "On metals of V to Ni other than oxides and halides in our tests, it told rightly whether a magnet has a net moment or is an antiferromagnet in 82 of 96, made strong magnets' net moments 14% too large on average, and gave moments to 13 of 22 that have no magnetic order. Its competing phases and elements may have used any of our builds. Put on one zero, their energies agreed within 0.13 meV per atom in nine of ten, but about one magnetic run in fifty ended in another state."}, "notes": ["The moments are spins alone, and a site's is that within a sphere whose radius is about 0.4 of its atom's shortest bond.", "The values with spin–orbit coupling rest on a further run, with no atom moved and the spins started along c. All the others leave it out.", "Moments that are too large can reverse the polarisation's sign, as they do in iron.", "r²SCAN puts the magnetic metals Cr, Fe and Co too low in energy beside many of their compounds, so one that has been made can seem unstable, most of all where that element is among its competing phases.", "In our tests r²SCAN made most magnetic metals' net moments too large, a few by over half. A weak moment can be several times too large, and even a large one may not be real."], "caution": "Some of these results are doubtful; see the notes after them.", "values": {"magnetic_order": "ferromagnetic", "kind_of_order_is_decided_in_this_method": true, "net_moment_μB_per_formula_unit": 1.62, "magnetisation_T": 0.36, "site_moments_μB": {"Nb": -0.3, "Co": 1.08, "Ir": 0.08}, "spin_polarisation_at_fermi_level_percent": -63, "with_spin_orbit": {"sizes_of_spin_moments_μB": {"Nb": 0.29, "Co": 1.07}, "net_spin_moment_μB_per_formula_unit": 1.61}, "without_it_on_the_same_k_points": {"sizes_of_spin_moments_μB": {"Nb": 0.3, "Co": 1.08}, "net_spin_moment_μB_per_formula_unit": 1.62}, "list_of_orders": [{"order": "parallel spins", "energy_meV_per_magnetic_atom": 0}, {"order": "spins opposed in 1/4 of the Co–Co pairs at 2.66 Å, none at 3.70 Å and half at 3.76 Å", "energy_meV_per_magnetic_atom": 9.5}, {"order": "spins opposed in all of the Co–Co pairs at 2.66 Å, all at 3.70 Å and none at 3.76 Å", "energy_meV_per_magnetic_atom": 15.8}, {"order": "spins opposed in half of the Co–Co pairs at 2.66 Å, none at 3.70 Å and all at 3.76 Å", "energy_meV_per_magnetic_atom": 16.5}]}, "structure": {"cell": {"a": 3.757, "c": 3.697}, "sites": [["Nb", "1a", 0, 0, 0], ["Co", "2e", 0, 0.5, 0.5], ["Ir", "1c", 0.5, 0.5, 0]], "relaxed_in": "r²SCAN", "starting_structure": "a calculated one from the Alexandria database"}, "ground_state": {"method": "r²SCAN", "program": "dft", "energy_above_hull_meV_per_atom": 52}, "notes_on_the_results": {"notes": ["By their coarse meshes of k-points, the list's energies can be several meV off.", "The polarisation is averaged over about 0.1 eV, and is negative since it favours the minority spin.", "The opposed moments on Nb are too small to count in the order's name, and over 0.5 μB they would make it ferrimagnetic.", "This is the lowest state found from 11 collinear starts. The list's distances and energies, per Co, are from rougher runs with fewer k-points, on the structure relaxed from parallel spins. With the two compared states relaxed and with the full k-points, the best other state of short period (spins opposed in all of the pairs at 2.66 Å, all at 3.70 Å and none at 3.76 Å) lies 14.3 meV per Co higher. An order that turns over less often, as with two layers up and two down, or unevenly, as with one spin in four, lies closer to parallel spins, at +8.9 meV per Co with the full k-points, but isn't counted as the best other state. The list leaves out further states, from +21 up."]}}